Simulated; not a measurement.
{"formula": "KLi6IrO6", "space_group": "R-3m", "property": "phonon spectrum", "method": {"name": "harmonic phonons by finite displacements in r²SCAN", "program": "The DFT code for the forces and phonopy 4.13 for the interpolation, with our own scripts for the force constants and sums", "known_error": "In our tests of r²SCAN on magnetic insulators, mostly with a U, the highest optical frequency at Γ, without any longitudinal shift, was typically 1% from the measured one and at worst 35% (17 crystals), and the entropy, which lacks the spins' part, up to 22% too low (4)."}, "notes": ["The force constants are from frozen waves at 6 distinct wavevectors, on a superlattice that is at least 10 Å across.", "Its magnetic state has less symmetry than its space group, as has any distortion that comes with it, which can split modes, and where it makes two kinds of one named point, the softer is listed.", "The LO–TO splitting is from Born charges and ε∞ found by perturbation theory with PBEsol+U, on the crystal as relaxed in PBEsol+U, with a U of 2.5 eV on Ir, so the longitudinal modes and the highest frequency are less sure than the rest.", "The optical frequencies at Γ are without the shift of the longitudinal modes.", "The sums over the modes are given whether or not the crystal survives to each temperature, and leave out anharmonicity, thermal expansion and the spins' part.", "An instability between the calculated wavevectors could be missed, as could a weak one to a uniform strain.", "The Debye temperature is that of a Debye spectrum with the same mean frequency, and can lie far from the usual one, which rests on the sound waves.", "The dispersion's lines are in the reciprocal axes of the conventional cell, and run from Γ up to the wave that doubles the primitive cell. A point with * is interpolated, which is least sure for the lowest branches, and can make a real mode imaginary. At ζ = 0 the longitudinal modes have their shift for that direction. The moments make some equivalent directions unlike. Each line is only one of those, and its indices don't say which.", "Wavevectors q are in the reciprocal axes of the conventional cell. After ≡ comes the shortest equivalent one.", "The values leave out spin–orbit coupling.", "The remaining notes are on the crystal's structure and ground state.", "The magnetic orders were compared without spin–orbit coupling, which is strong on Ir, and can change which is lowest.", "r²SCAN can choose the wrong magnetic order, or give one to a crystal that really has none."], "caution": "The crystal's structure or ground state is in some doubt; see the notes after the results.", "structure": {"cell": {"a": 8.161, "c": 7.107}, "sites": [["K", "3a", 0, 0, 0], ["Li", "18g", 0.3393, 0, 0.5], ["Ir", "3b", 0, 0, 0.5], ["O", "18h", 0.1177, 0.8823, 0.6565]], "relaxed_in": "r²SCAN", "starting_structure": "a calculated one from the Materials Project"}, "values": {"has_imaginary_modes": false, "highest_frequency_cm-1": 701, "optical_frequencies_at_gamma_cm-1": [97, 124, 127, 133, 264, 264, 265, 316, 327, 334, 342, 346, 349, 376, 382, 386, 389, 410, 434, 436, 444, 450, 453, 456, 497, 501, 506, 546, 547, 550, 552, 567, 569, 577, 606, 611, 621, 627, 679], "highest_longitudinal_frequency_at_gamma_cm-1": 690, "frequencies_at_zone_boundary_cm-1": {"q = (1/2, 0, 1/2)": [68, 91, 103, 112, 135, 152, 202, 213, 250, 280, 298, 317, 326, 332, 356, 357, 362, 380, 394, 397, 408, 413, 450, 455, 474, 476, 478, 479, 498, 502, 516, 535, 541, 567, 574, 575, 607, 621, 637, 644, 658, 689], "q = (0, 1/2, 1) ≡ (1/2, 1/2, 0)": [91, 112, 126, 133, 137, 138, 168, 240, 264, 268, 295, 296, 311, 327, 332, 343, 346, 359, 403, 405, 416, 446, 460, 463, 465, 474, 482, 504, 518, 527, 532, 541, 545, 560, 578, 579, 581, 587, 645, 661, 664, 696], "q = (0, 0, 3/2) ≡ (0, 1, 1/2)": [109, 124, 124, 126, 130, 134, 232, 238, 241, 254, 258, 300, 316, 316, 318, 340, 364, 367, 394, 413, 420, 445, 449, 453, 463, 468, 494, 499, 510, 518, 523, 545, 545, 553, 572, 580, 588, 621, 621, 629, 664, 679]}, "dispersion_cm-1": {"(ζ, 0, 0)": {"ζ = 0": [0, 0, 0, 97, 126, 133, 135, 264, 264, 265, 316, 328, 337, 342, 346, 349, 376, 382, 386, 389, 410, 434, 439, 445, 450, 456, 458, 498, 507, 546, 547, 550, 552, 567, 568, 577, 603, 607, 621, 627, 673, 679], "ζ = 3/4*": [94, 98, 126, 128, 130, 138, 196, 225, 241, 261, 279, 301, 321, 335, 341, 359, 367, 378, 389, 395, 410, 435, 445, 457, 465, 468, 489, 504, 514, 520, 530, 539, 548, 566, 579, 585, 586, 590, 639, 656, 662, 695], "ζ = 3/2": [93, 107, 121, 133, 137, 142, 176, 236, 257, 272, 283, 295, 301, 327, 349, 350, 358, 369, 393, 411, 414, 438, 444, 449, 453, 475, 488, 505, 513, 514, 526, 535, 550, 567, 576, 583, 587, 591, 658, 660, 663, 675]}, "(ζ, ζ, 0)": {"ζ = 0": [0, 0, 0, 97, 127, 133, 134, 264, 264, 265, 316, 327, 338, 342, 346, 349, 376, 382, 386, 389, 410, 434, 441, 444, 450, 456, 459, 497, 507, 546, 547, 550, 552, 567, 569, 577, 605, 611, 621, 627, 668, 679], "ζ = 1/3*": [87, 87, 107, 124, 130, 137, 194, 217, 262, 266, 278, 303, 336, 338, 339, 347, 352, 368, 392, 408, 413, 438, 441, 456, 464, 479, 480, 508, 516, 525, 536, 544, 547, 557, 579, 582, 585, 591, 635, 655, 665, 694], "ζ = 1/2": [91, 112, 126, 133, 137, 138, 168, 240, 264, 268, 295, 296, 311, 327, 332, 343, 346, 359, 403, 405, 416, 446, 460, 463, 465, 474, 482, 504, 518, 527, 532, 541, 545, 560, 578, 579, 581, 587, 645, 661, 664, 696]}, "(0, 0, ζ)": {"ζ = 0": [0, 0, 0, 107, 125, 127, 133, 264, 264, 265, 316, 327, 334, 342, 346, 349, 376, 384, 386, 401, 410, 434, 436, 450, 453, 456, 466, 501, 506, 507, 546, 547, 550, 567, 568, 577, 606, 611, 621, 627, 679, 690], "ζ = 3/4*": [98, 107, 107, 125, 126, 147, 197, 214, 219, 298, 311, 318, 322, 323, 343, 352, 371, 383, 397, 400, 409, 429, 439, 444, 464, 470, 491, 493, 494, 503, 530, 544, 547, 557, 569, 585, 607, 608, 648, 660, 666, 696], "ζ = 3/2": [109, 124, 124, 126, 130, 134, 232, 238, 241, 254, 258, 300, 316, 316, 318, 340, 364, 367, 394, 413, 420, 445, 449, 453, 463, 468, 494, 499, 510, 518, 523, 545, 545, 553, 572, 580, 588, 621, 621, 629, 664, 679]}}, "density_of_states": {"bin_width_cm-1": 40, "percent_of_modes": [0, 1, 6, 7, 1, 4, 4, 6, 9, 8, 6, 10, 9, 10, 7, 5, 6, 2]}, "mean_frequency_cm-1": 403, "mean_frequency_by_element_cm-1": {"K": 126, "Li": 468, "Ir": 188, "O": 421}, "debye_temperature_of_the_mean_frequency_K": 774, "widest_gap_cm-1": 0, "zero_point_energy_meV_per_atom": 75.0, "vibrational_free_energy_meV_per_atom": {"50 K": 75, "100 K": 74, "200 K": 68, "298 K": 55, "600 K": -18, "1000 K": -170}, "vibrational_entropy_J_per_K_mol_atoms": {"50 K": 0.8, "100 K": 3.0, "200 K": 9.3, "298 K": 15.5, "600 K": 30.1, "1000 K": 42.1}, "isochoric_heat_capacity_J_per_K_mol_atoms": {"50 K": 1.8, "100 K": 5.4, "200 K": 13.2, "298 K": 18.0, "600 K": 22.8, "1000 K": 24.1}, "isochoric_specific_heat_at_298_K_J_per_g_K": 0.683, "mean_on_site_force_constant_N_per_m": {"K": 45, "Li": 96, "Ir": 647, "O": 188}, "rms_displacement_along_one_axis_at_298_K_Å": {"K": 0.122, "Li": 0.099, "Ir": 0.058, "O": 0.08}, "rms_displacement_along_one_axis_at_0_K_Å": {"K": 0.061, "Li": 0.076, "Ir": 0.026, "O": 0.055}, "rms_displacement_by_axis_at_298_K_Å": {"K": {"c": 0.141, "perpendicular to c": 0.112}, "Li": {"c": 0.091, "perpendicular to c": 0.102}, "Ir": {"c": 0.053, "perpendicular to c": 0.06}, "O": {"c": 0.077, "perpendicular to c": 0.081}}}, "ground_state": {"method": "r²SCAN", "program": "dft", "energy_above_hull_meV_per_atom": 0, "magnetic_order": "antiferromagnetic"}, "notes_on_the_results": {"notes": ["The zone's boundary is listed only where a wave doubles the cell. The softest mode there has 65% of its kinetic energy on Ir and 26% on O, and moves the atoms mostly perpendicular to c.", "The spectrum has no gap wider than 6 cm⁻¹.", "The forces are those of its calculated antiferromagnetic order at 0 K.", "The remaining notes are on the crystal's structure and ground state.", "A distortion to a lower symmetry strains the crystal by up to 1.4% and shifts atoms by up to 0.03 Å, which is averaged out in the structure that is given.", "Without a U, the gap in r²SCAN of a compound with moments on an open d shell can be several times too narrow.", "By the formula's charges, its Ir has four 5d electrons, and in an octahedron spin–orbit coupling usually leaves such an ion with no moment (J = 0). So the real crystal may well have no moments on Ir, and no order of them. In our tests K₂OsBr₆ and Ba₂YIrO₆ kept their moments even with the coupling, though both are really non-magnetic (Warzanowski et al., doi:10.1103/PhysRevB.108.125120, 2023; and Hammerath et al., arXiv:1707.06027, 2017)."]}, "run_times": {"this_property": ["r²SCAN single point, 112 runs (spin-polarised): from 22 s (28 atoms, 240 k-points) to 3.0 min (56 atoms, 120 k-points) on 16 vCPUs (AMD EPYC), summing to 2.7 h.", "PBEsol+U single point, 2 runs (28 atoms, 40 k-points, spin-polarised): 17 to 19 s each on 4 vCPUs (AMD EPYC).", "PBEsol+U single point, 2 runs (28 atoms, spin-polarised): 17 s (144 k-points) and 20 s (160 k-points) on 16 vCPUs (AMD EPYC).", "PBEsol+U search for the lowest filling of the orbitals (28 atoms, 12 k-points, spin-polarised, light settings): 49 s on 4 vCPUs (AMD EPYC).", "PBEsol+U relaxation (28 atoms, 72 k-points, spin-polarised, 7 steps): 21 s on 16 vCPUs (AMD EPYC).", "PBEsol+U single point with band energies, 3 runs (28 atoms, 144 k-points, spin-polarised): from 15 s (bands at 10 k-points) to 33 s (bands at 160 k-points) on 16 vCPUs (AMD EPYC), summing to 66 s.", "PBEsol+U DFPT permittivity and Born charges with their ground state (28 atoms, 144 k-points, further k-points of its own for the field's response, spin-polarised): 87 s on 16 vCPUs (AMD EPYC).", "phonopy, phonon spectrum and thermal properties from given force constants (14 atoms): 5 s on 4 vCPUs (AMD EPYC).", "phonopy, phonon density of states from given force constants (14 atoms): 3 s on 4 vCPUs (AMD EPYC).", "phonopy, phonon dispersion from given force constants (14 atoms): 2 s on 4 vCPUs (AMD EPYC).", "Together these used 44 vCPU-hours."]}}